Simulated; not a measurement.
{"series": "XPS shifts: pairs of H in oxygen vacancies in amorphous In–Ga–Zn oxides with In:Ga = 2:1", "what_changes": "Zn's share of the cations, and the rate of cooling where the members' names differ in it", "about": "These values are gathered from the members' own records, and the series may have further members that aren't given here. A pair of members is compared in the methods that have both. The methods disagree on it if two put it in opposite orders, each by more than any stated margin, and it's otherwise too close to tell if one is within that margin. Signs are counted likewise. A percentage is null where the mean size is within the margin. Agreement between methods doesn't show that they're right.", "quantities": [{"quantity": "the mean over a film of the Ga 2p shift of the nearest metal to an H on metal at charge 0, with the hole, in eV", "methods_and_checks": ["Plane-wave PAW DFT in VASP 6.6.1, with the potentials In_d, Ga_d_GW, Zn, O and H, at 450 eV, in a periodic amorphous cell of about 72 metal atoms, made self-consistent at the one k-point (¼, ¼, ¼). Each run begins with a rough one in PBEsol, which in a charged cell gives a BRMIX warning, as it starts from neutral atoms. Every run is a single point at a structure that r²SCAN relaxed in our DFT code, in a cell that a learned potential had quenched. A defect's structure is a minimum from a search about one site. It needn't be the lowest there, nor its charge the stable one. The cell has one defect for about 100 O, and a uniform background cancels any charge. Its O are matched to the perfect film's by the least movement, which also names any vacant site, and a distance from the defect is from the nearest of that site and its H. r²SCAN and LAK are meta-GGAs, and HSE06 is a screened hybrid. A shift is a core electron's binding energy, as XPS sees it, less its element's mean in the perfect cell. An initial-state shift has no hole, and is that of the depth of r²SCAN's 1s level, for the metals too. A shift with the hole comes from the cost in total energy of taking an electron from one atom's O 1s, In 3d, Ga 2p or Zn 2p shell and out of the cell, while the valence electrons relax, without spin, and the atoms and the other core electrons are held. That cost less the 1s level's depth is set against its mean over eight O, or two atoms of that metal, drawn at random from the perfect cell, and the difference is added to the initial-state shift. A defect's cell is aligned with the perfect one on the levels of the half of the atoms that lie furthest from the defect. The atoms described are any hydroxyl's O, the nearest metal to any H on metal and, where electrons are trapped, the nearby metal or pair of metals whose spheres gain most s electrons in r²SCAN. Beside an H, those must also match the metals that hold the electrons in our DFT code. If that leaves no O or no metal, the most changed one is added, which is that within 4 Å whose 1s level the defect moves most, up or down. In, Ga and Zn count as bonded to O within 2.65, 2.35 and 2.5 Å, and to H within 2.45, 2.2 and 2.25, and H to O within 1.3. An initial-state shift can have the wrong sign beside a defect: in our first 450 or so defects, r²SCAN's hole added 0.4 to 1.0 eV at a hydroxyl, and took 0.3 to 1.0 eV from a metal with trapped electrons, 0.2 ± 0.1 from a hydride's metal and 0.1 ± 0.2 from an O beside a vacancy. Beside a charged defect that was alone, with no free carriers, the shifts would be roughly 0.2 eV higher for each positive charge and lower for each negative one, which can be 100% of them, and that isn't added. The few drawn atoms leave the zero of the shifts with a hole unsure by about 0.04 eV, or 8% of a shift of 0.5 eV. In five defects' cells, a cutoff of 600 eV or four k-points moved r²SCAN's shifts by at most 0.01 eV, or 2% of their mean size. Between gases, such shifts were within about 5% of those of PySCF with all electrons, though each metal had only two or three gases. No larger cell was tried, and no second code has repeated a film. Against hydroxyls' measured O 1s shifts in eight crystalline hydroxides and oxyhydroxides, r²SCAN's were 14% (0.16 eV) off on average, mostly too small, which passes our bar of 25%. LAK's and HSE06's were 12% off. In amorphous InGaZnO₄, ZnGa₂O₄ and ZnAl₂O₄, seven separations of O 1s from a metal's line, less the same in that metal's own oxide, were 92% (0.23 eV) off in r²SCAN, which misses that bar, though the sources themselves scatter by 0.1 to 0.3 eV. The shifts of metal–metal bonds in GaSe and InSe had the right sign and were 33% too small, but are too few for a test. No shift at a vacancy or a hydride was checked. Sites with no such form, which can be most of them, give no value. Two sites that lead to one form count once, and a quantity is over those that have it in all its methods. The methods share their atoms, so they can agree on a difference that is only the sample's scatter."], "members": [{"member": "In:Ga:Zn = 2:1:0, cooled at 10 K/ps", "note": "Over 9 values, with a standard error of about 0.09. In 2, the form leaves a lasting rearrangement of the film. In 1, the form relaxes to another structure in HSE06.", "r²SCAN": -0.07, "LAK": -0.08, "HSE06": -0.08}, {"member": "In:Ga:Zn = 2:1:1, cooled at 10 K/ps", "note": "Over 4 values, with a standard error of about 0.12. In 2, the form leaves a lasting rearrangement of the film.", "r²SCAN": -0.02, "LAK": -0.02, "HSE06": -0.02}], "agreement": {"margin": 0.17, "all methods": {"on_each_member's_sign": {"agree": 0, "disagree": 0, "too_close_to_tell": 2}, "on_each_pair's_order": {"agree": 0, "disagree": 0, "too_close_to_tell": 1}}, "LAK against r²SCAN": {"on_each_member's_sign": {"agree": 0, "disagree": 0, "too_close_to_tell": 2}, "on_each_pair's_order": {"agree": 0, "disagree": 0, "too_close_to_tell": 1}, "mean_difference": -0.005, "mean_absolute_difference_as_percent_of_the_mean_size": null, "mean_absolute_difference_in_changes_between_members_as_percent_of_their_mean_size": null}, "HSE06 against r²SCAN": {"on_each_member's_sign": {"agree": 0, "disagree": 0, "too_close_to_tell": 2}, "on_each_pair's_order": {"agree": 0, "disagree": 0, "too_close_to_tell": 1}, "mean_difference": -0.005, "mean_absolute_difference_as_percent_of_the_mean_size": null, "mean_absolute_difference_in_changes_between_members_as_percent_of_their_mean_size": null}}}, {"quantity": "the mean over a film of the In 3d shift of the nearest metal to an H on metal at charge 0, with the hole, in eV", "methods_and_checks": ["Plane-wave PAW DFT in VASP 6.6.1, with the potentials In_d, Ga_d_GW, Zn, O and H, at 450 eV, in a periodic amorphous cell of about 72 metal atoms, made self-consistent at the one k-point (¼, ¼, ¼). Each run begins with a rough one in PBEsol, which in a charged cell gives a BRMIX warning, as it starts from neutral atoms. Every run is a single point at a structure that r²SCAN relaxed in our DFT code, in a cell that a learned potential had quenched. A defect's structure is a minimum from a search about one site. It needn't be the lowest there, nor its charge the stable one. The cell has one defect for about 100 O, and a uniform background cancels any charge. Its O are matched to the perfect film's by the least movement, which also names any vacant site, and a distance from the defect is from the nearest of that site and its H. r²SCAN and LAK are meta-GGAs, and HSE06 is a screened hybrid. A shift is a core electron's binding energy, as XPS sees it, less its element's mean in the perfect cell. An initial-state shift has no hole, and is that of the depth of r²SCAN's 1s level, for the metals too. A shift with the hole comes from the cost in total energy of taking an electron from one atom's O 1s, In 3d, Ga 2p or Zn 2p shell and out of the cell, while the valence electrons relax, without spin, and the atoms and the other core electrons are held. That cost less the 1s level's depth is set against its mean over eight O, or two atoms of that metal, drawn at random from the perfect cell, and the difference is added to the initial-state shift. A defect's cell is aligned with the perfect one on the levels of the half of the atoms that lie furthest from the defect. The atoms described are any hydroxyl's O, the nearest metal to any H on metal and, where electrons are trapped, the nearby metal or pair of metals whose spheres gain most s electrons in r²SCAN. Beside an H, those must also match the metals that hold the electrons in our DFT code. If that leaves no O or no metal, the most changed one is added, which is that within 4 Å whose 1s level the defect moves most, up or down. In, Ga and Zn count as bonded to O within 2.65, 2.35 and 2.5 Å, and to H within 2.45, 2.2 and 2.25, and H to O within 1.3. An initial-state shift can have the wrong sign beside a defect: in our first 450 or so defects, r²SCAN's hole added 0.4 to 1.0 eV at a hydroxyl, and took 0.3 to 1.0 eV from a metal with trapped electrons, 0.2 ± 0.1 from a hydride's metal and 0.1 ± 0.2 from an O beside a vacancy. Beside a charged defect that was alone, with no free carriers, the shifts would be roughly 0.2 eV higher for each positive charge and lower for each negative one, which can be 100% of them, and that isn't added. The few drawn atoms leave the zero of the shifts with a hole unsure by about 0.04 eV, or 8% of a shift of 0.5 eV. In five defects' cells, a cutoff of 600 eV or four k-points moved r²SCAN's shifts by at most 0.01 eV, or 2% of their mean size. Between gases, such shifts were within about 5% of those of PySCF with all electrons, though each metal had only two or three gases. No larger cell was tried, and no second code has repeated a film. Against hydroxyls' measured O 1s shifts in eight crystalline hydroxides and oxyhydroxides, r²SCAN's were 14% (0.16 eV) off on average, mostly too small, which passes our bar of 25%. LAK's and HSE06's were 12% off. In amorphous InGaZnO₄, ZnGa₂O₄ and ZnAl₂O₄, seven separations of O 1s from a metal's line, less the same in that metal's own oxide, were 92% (0.23 eV) off in r²SCAN, which misses that bar, though the sources themselves scatter by 0.1 to 0.3 eV. The shifts of metal–metal bonds in GaSe and InSe had the right sign and were 33% too small, but are too few for a test. No shift at a vacancy or a hydride was checked. Sites with no such form, which can be most of them, give no value. Two sites that lead to one form count once, and a quantity is over those that have it in all its methods. The methods share their atoms, so they can agree on a difference that is only the sample's scatter."], "members": [{"member": "In:Ga:Zn = 2:1:0, cooled at 10 K/ps", "note": "Over 7 values, with a standard error of about 0.09. In 2, the form leaves a lasting rearrangement of the film. In 1, the form relaxes to another structure in HSE06.", "r²SCAN": 0.04, "LAK": 0.05, "HSE06": 0.03}, {"member": "In:Ga:Zn = 2:1:1, cooled at 10 K/ps", "note": "Over 8 values, with a standard error of about 0.08. In 2, the form leaves a lasting rearrangement of the film.", "r²SCAN": 0.2, "LAK": 0.21, "HSE06": 0.21}, {"member": "In:Ga:Zn = 4:2:3, cooled at 10 K/ps", "note": "Over 8 values, with a standard error of about 0.05.", "r²SCAN": -0.02, "LAK": -0.03, "HSE06": -0.03}, {"member": "In:Ga:Zn = 2:1:2, cooled at 10 K/ps", "note": "Over 7 values, with a standard error of about 0.06. In 2, the form leaves a lasting rearrangement of the film.", "r²SCAN": -0.08, "LAK": -0.09, "HSE06": -0.1}, {"member": "In:Ga:Zn = 2:1:3, cooled at 10 K/ps", "note": "Over 7 values, with a standard error of about 0.07.", "r²SCAN": 0.0, "LAK": 0.0, "HSE06": 0.0}], "agreement": {"margin": 0.13, "all methods": {"on_each_member's_sign": {"agree": 1, "disagree": 0, "too_close_to_tell": 4}, "on_each_pair's_order": {"agree": 4, "disagree": 0, "too_close_to_tell": 6}}, "LAK against r²SCAN": {"on_each_member's_sign": {"agree": 1, "disagree": 0, "too_close_to_tell": 4}, "on_each_pair's_order": {"agree": 4, "disagree": 0, "too_close_to_tell": 6}, "mean_difference": 0.0, "mean_absolute_difference_as_percent_of_the_mean_size": null, "mean_absolute_difference_in_changes_between_members_as_percent_of_their_mean_size": null}, "HSE06 against r²SCAN": {"on_each_member's_sign": {"agree": 1, "disagree": 0, "too_close_to_tell": 4}, "on_each_pair's_order": {"agree": 4, "disagree": 0, "too_close_to_tell": 6}, "mean_difference": -0.006, "mean_absolute_difference_as_percent_of_the_mean_size": null, "mean_absolute_difference_in_changes_between_members_as_percent_of_their_mean_size": null}}}, {"quantity": "the mean over a film of the O 1s shift of a hydroxyl's O at charge +2, with the hole, in eV", "methods_and_checks": ["Plane-wave PAW DFT in VASP 6.6.1, with the potentials In_d, Ga_d_GW, Zn, O and H, at 450 eV, in a periodic amorphous cell of about 72 metal atoms, made self-consistent at the one k-point (¼, ¼, ¼). Each run begins with a rough one in PBEsol, which in a charged cell gives a BRMIX warning, as it starts from neutral atoms. Every run is a single point at a structure that r²SCAN relaxed in our DFT code, in a cell that a learned potential had quenched. A defect's structure is a minimum from a search about one site. It needn't be the lowest there, nor its charge the stable one. The cell has one defect for about 100 O, and a uniform background cancels any charge. Its O are matched to the perfect film's by the least movement, which also names any vacant site, and a distance from the defect is from the nearest of that site and its H. r²SCAN and LAK are meta-GGAs, and HSE06 is a screened hybrid. A shift is a core electron's binding energy, as XPS sees it, less its element's mean in the perfect cell. An initial-state shift has no hole, and is that of the depth of r²SCAN's 1s level, for the metals too. A shift with the hole comes from the cost in total energy of taking an electron from one atom's O 1s, In 3d, Ga 2p or Zn 2p shell and out of the cell, while the valence electrons relax, without spin, and the atoms and the other core electrons are held. That cost less the 1s level's depth is set against its mean over eight O, or two atoms of that metal, drawn at random from the perfect cell, and the difference is added to the initial-state shift. A defect's cell is aligned with the perfect one on the levels of the half of the atoms that lie furthest from the defect. The atoms described are any hydroxyl's O, the nearest metal to any H on metal and, where electrons are trapped, the nearby metal or pair of metals whose spheres gain most s electrons in r²SCAN. Beside an H, those must also match the metals that hold the electrons in our DFT code. If that leaves no O or no metal, the most changed one is added, which is that within 4 Å whose 1s level the defect moves most, up or down. In, Ga and Zn count as bonded to O within 2.65, 2.35 and 2.5 Å, and to H within 2.45, 2.2 and 2.25, and H to O within 1.3. An initial-state shift can have the wrong sign beside a defect: in our first 450 or so defects, r²SCAN's hole added 0.4 to 1.0 eV at a hydroxyl, and took 0.3 to 1.0 eV from a metal with trapped electrons, 0.2 ± 0.1 from a hydride's metal and 0.1 ± 0.2 from an O beside a vacancy. Beside a charged defect that was alone, with no free carriers, the shifts would be roughly 0.2 eV higher for each positive charge and lower for each negative one, which can be 100% of them, and that isn't added. The few drawn atoms leave the zero of the shifts with a hole unsure by about 0.04 eV, or 8% of a shift of 0.5 eV. In five defects' cells, a cutoff of 600 eV or four k-points moved r²SCAN's shifts by at most 0.01 eV, or 2% of their mean size. Between gases, such shifts were within about 5% of those of PySCF with all electrons, though each metal had only two or three gases. No larger cell was tried, and no second code has repeated a film. Against hydroxyls' measured O 1s shifts in eight crystalline hydroxides and oxyhydroxides, r²SCAN's were 14% (0.16 eV) off on average, mostly too small, which passes our bar of 25%. LAK's and HSE06's were 12% off. In amorphous InGaZnO₄, ZnGa₂O₄ and ZnAl₂O₄, seven separations of O 1s from a metal's line, less the same in that metal's own oxide, were 92% (0.23 eV) off in r²SCAN, which misses that bar, though the sources themselves scatter by 0.1 to 0.3 eV. The shifts of metal–metal bonds in GaSe and InSe had the right sign and were 33% too small, but are too few for a test. No shift at a vacancy or a hydride was checked. Sites with no such form, which can be most of them, give no value. Two sites that lead to one form count once, and a quantity is over those that have it in all its methods. The methods share their atoms, so they can agree on a difference that is only the sample's scatter."], "members": [{"member": "In:Ga:Zn = 2:1:0, cooled at 10 K/ps", "note": "Over 8 values, with a standard error of about 0.14. In 2, the form leaves a lasting rearrangement of the film.", "r²SCAN": 1.55, "LAK": 1.69, "HSE06": 1.56}, {"member": "In:Ga:Zn = 2:1:1, cooled at 10 K/ps", "note": "Over 8 values, with a standard error of about 0.13. In 1, the form leaves a lasting rearrangement of the film.", "r²SCAN": 1.68, "LAK": 1.83, "HSE06": 1.7}, {"member": "In:Ga:Zn = 4:2:3, cooled at 10 K/ps", "note": "Over 6 values, with a standard error of about 0.13.", "r²SCAN": 1.64, "LAK": 1.8, "HSE06": 1.67}, {"member": "In:Ga:Zn = 2:1:2, cooled at 10 K/ps", "note": "Over 7 values, with a standard error of about 0.12. In 2, the form relaxes to another structure in HSE06. In 1, the form leaves a lasting rearrangement of the film.", "r²SCAN": 1.48, "LAK": 1.62, "HSE06": 1.51}, {"member": "In:Ga:Zn = 2:1:3, cooled at 10 K/ps", "note": "Over 7 values, with a standard error of about 0.15. In 1, the form leaves a lasting rearrangement of the film.", "r²SCAN": 1.53, "LAK": 1.67, "HSE06": 1.55}], "agreement": {"margin": 0.21, "all methods": {"on_each_member's_sign": {"agree": 5, "disagree": 0}, "on_each_pair's_order": {"agree": 0, "disagree": 0, "too_close_to_tell": 10}}, "LAK against r²SCAN": {"on_each_member's_sign": {"agree": 5, "disagree": 0}, "on_each_pair's_order": {"agree": 0, "disagree": 0, "too_close_to_tell": 10}, "mean_difference": 0.146, "mean_absolute_difference_as_percent_of_the_mean_size": 9.3, "mean_absolute_difference_in_changes_between_members_as_percent_of_their_mean_size": null}, "HSE06 against r²SCAN": {"on_each_member's_sign": {"agree": 5, "disagree": 0}, "on_each_pair's_order": {"agree": 0, "disagree": 0, "too_close_to_tell": 10}, "mean_difference": 0.022, "mean_absolute_difference_as_percent_of_the_mean_size": 1.4, "mean_absolute_difference_in_changes_between_members_as_percent_of_their_mean_size": null}}}, {"quantity": "the mean over a film of the O 1s shift of the most changed O within 4 Å at charge 0, with the hole, in eV", "methods_and_checks": ["Plane-wave PAW DFT in VASP 6.6.1, with the potentials In_d, Ga_d_GW, Zn, O and H, at 450 eV, in a periodic amorphous cell of about 72 metal atoms, made self-consistent at the one k-point (¼, ¼, ¼). Each run begins with a rough one in PBEsol, which in a charged cell gives a BRMIX warning, as it starts from neutral atoms. Every run is a single point at a structure that r²SCAN relaxed in our DFT code, in a cell that a learned potential had quenched. A defect's structure is a minimum from a search about one site. It needn't be the lowest there, nor its charge the stable one. The cell has one defect for about 100 O, and a uniform background cancels any charge. Its O are matched to the perfect film's by the least movement, which also names any vacant site, and a distance from the defect is from the nearest of that site and its H. r²SCAN and LAK are meta-GGAs, and HSE06 is a screened hybrid. A shift is a core electron's binding energy, as XPS sees it, less its element's mean in the perfect cell. An initial-state shift has no hole, and is that of the depth of r²SCAN's 1s level, for the metals too. A shift with the hole comes from the cost in total energy of taking an electron from one atom's O 1s, In 3d, Ga 2p or Zn 2p shell and out of the cell, while the valence electrons relax, without spin, and the atoms and the other core electrons are held. That cost less the 1s level's depth is set against its mean over eight O, or two atoms of that metal, drawn at random from the perfect cell, and the difference is added to the initial-state shift. A defect's cell is aligned with the perfect one on the levels of the half of the atoms that lie furthest from the defect. The atoms described are any hydroxyl's O, the nearest metal to any H on metal and, where electrons are trapped, the nearby metal or pair of metals whose spheres gain most s electrons in r²SCAN. Beside an H, those must also match the metals that hold the electrons in our DFT code. If that leaves no O or no metal, the most changed one is added, which is that within 4 Å whose 1s level the defect moves most, up or down. In, Ga and Zn count as bonded to O within 2.65, 2.35 and 2.5 Å, and to H within 2.45, 2.2 and 2.25, and H to O within 1.3. An initial-state shift can have the wrong sign beside a defect: in our first 450 or so defects, r²SCAN's hole added 0.4 to 1.0 eV at a hydroxyl, and took 0.3 to 1.0 eV from a metal with trapped electrons, 0.2 ± 0.1 from a hydride's metal and 0.1 ± 0.2 from an O beside a vacancy. Beside a charged defect that was alone, with no free carriers, the shifts would be roughly 0.2 eV higher for each positive charge and lower for each negative one, which can be 100% of them, and that isn't added. The few drawn atoms leave the zero of the shifts with a hole unsure by about 0.04 eV, or 8% of a shift of 0.5 eV. In five defects' cells, a cutoff of 600 eV or four k-points moved r²SCAN's shifts by at most 0.01 eV, or 2% of their mean size. Between gases, such shifts were within about 5% of those of PySCF with all electrons, though each metal had only two or three gases. No larger cell was tried, and no second code has repeated a film. Against hydroxyls' measured O 1s shifts in eight crystalline hydroxides and oxyhydroxides, r²SCAN's were 14% (0.16 eV) off on average, mostly too small, which passes our bar of 25%. LAK's and HSE06's were 12% off. In amorphous InGaZnO₄, ZnGa₂O₄ and ZnAl₂O₄, seven separations of O 1s from a metal's line, less the same in that metal's own oxide, were 92% (0.23 eV) off in r²SCAN, which misses that bar, though the sources themselves scatter by 0.1 to 0.3 eV. The shifts of metal–metal bonds in GaSe and InSe had the right sign and were 33% too small, but are too few for a test. No shift at a vacancy or a hydride was checked. Sites with no such form, which can be most of them, give no value. Two sites that lead to one form count once, and a quantity is over those that have it in all its methods. The methods share their atoms, so they can agree on a difference that is only the sample's scatter."], "members": [{"member": "In:Ga:Zn = 2:1:0, cooled at 10 K/ps", "note": "Over 8 values, with a standard error of about 0.13. In 2, the form leaves a lasting rearrangement of the film. In 1, the form relaxes to another structure in HSE06.", "r²SCAN": -0.09, "LAK": -0.09, "HSE06": -0.09}, {"member": "In:Ga:Zn = 2:1:1, cooled at 10 K/ps", "note": "Over 8 values, with a standard error of about 0.13. In 2, the form leaves a lasting rearrangement of the film.", "r²SCAN": 0.03, "LAK": 0.01, "HSE06": 0.03}, {"member": "In:Ga:Zn = 4:2:3, cooled at 10 K/ps", "note": "Over 6 values, with a standard error of about 0.13.", "r²SCAN": -0.45, "LAK": -0.46, "HSE06": -0.46}, {"member": "In:Ga:Zn = 2:1:2, cooled at 10 K/ps", "note": "Over 7 values, with a standard error of about 0.19. In 3, the form leaves a lasting rearrangement of the film.", "r²SCAN": -0.07, "LAK": -0.07, "HSE06": -0.07}, {"member": "In:Ga:Zn = 2:1:3, cooled at 10 K/ps", "note": "Over 7 values, with a standard error of about 0.13.", "r²SCAN": -0.02, "LAK": -0.03, "HSE06": -0.02}], "agreement": {"margin": 0.27, "all methods": {"on_each_member's_sign": {"agree": 1, "disagree": 0, "too_close_to_tell": 4}, "on_each_pair's_order": {"agree": 4, "disagree": 0, "too_close_to_tell": 6}}, "LAK against r²SCAN": {"on_each_member's_sign": {"agree": 1, "disagree": 0, "too_close_to_tell": 4}, "on_each_pair's_order": {"agree": 4, "disagree": 0, "too_close_to_tell": 6}, "mean_difference": -0.008, "mean_absolute_difference_as_percent_of_the_mean_size": null, "mean_absolute_difference_in_changes_between_members_as_percent_of_their_mean_size": null}, "HSE06 against r²SCAN": {"on_each_member's_sign": {"agree": 1, "disagree": 0, "too_close_to_tell": 4}, "on_each_pair's_order": {"agree": 4, "disagree": 0, "too_close_to_tell": 6}, "mean_difference": -0.002, "mean_absolute_difference_as_percent_of_the_mean_size": null, "mean_absolute_difference_in_changes_between_members_as_percent_of_their_mean_size": null}}}, {"quantity": "the mean over a film of the change from the perfect film in the mean initial-state shift of the O other than a hydroxyl's within 4 Å of the defect at charge +2, in eV", "methods_and_checks": ["Plane-wave PAW DFT in VASP 6.6.1, with the potentials In_d, Ga_d_GW, Zn, O and H, at 450 eV, in a periodic amorphous cell of about 72 metal atoms, made self-consistent at the one k-point (¼, ¼, ¼). Each run begins with a rough one in PBEsol, which in a charged cell gives a BRMIX warning, as it starts from neutral atoms. Every run is a single point at a structure that r²SCAN relaxed in our DFT code, in a cell that a learned potential had quenched. A defect's structure is a minimum from a search about one site. It needn't be the lowest there, nor its charge the stable one. The cell has one defect for about 100 O, and a uniform background cancels any charge. Its O are matched to the perfect film's by the least movement, which also names any vacant site, and a distance from the defect is from the nearest of that site and its H. r²SCAN and LAK are meta-GGAs, and HSE06 is a screened hybrid. A shift is a core electron's binding energy, as XPS sees it, less its element's mean in the perfect cell. An initial-state shift has no hole, and is that of the depth of r²SCAN's 1s level, for the metals too. A shift with the hole comes from the cost in total energy of taking an electron from one atom's O 1s, In 3d, Ga 2p or Zn 2p shell and out of the cell, while the valence electrons relax, without spin, and the atoms and the other core electrons are held. That cost less the 1s level's depth is set against its mean over eight O, or two atoms of that metal, drawn at random from the perfect cell, and the difference is added to the initial-state shift. A defect's cell is aligned with the perfect one on the levels of the half of the atoms that lie furthest from the defect. The atoms described are any hydroxyl's O, the nearest metal to any H on metal and, where electrons are trapped, the nearby metal or pair of metals whose spheres gain most s electrons in r²SCAN. Beside an H, those must also match the metals that hold the electrons in our DFT code. If that leaves no O or no metal, the most changed one is added, which is that within 4 Å whose 1s level the defect moves most, up or down. In, Ga and Zn count as bonded to O within 2.65, 2.35 and 2.5 Å, and to H within 2.45, 2.2 and 2.25, and H to O within 1.3. An initial-state shift can have the wrong sign beside a defect: in our first 450 or so defects, r²SCAN's hole added 0.4 to 1.0 eV at a hydroxyl, and took 0.3 to 1.0 eV from a metal with trapped electrons, 0.2 ± 0.1 from a hydride's metal and 0.1 ± 0.2 from an O beside a vacancy. Beside a charged defect that was alone, with no free carriers, the shifts would be roughly 0.2 eV higher for each positive charge and lower for each negative one, which can be 100% of them, and that isn't added. The few drawn atoms leave the zero of the shifts with a hole unsure by about 0.04 eV, or 8% of a shift of 0.5 eV. In five defects' cells, a cutoff of 600 eV or four k-points moved r²SCAN's shifts by at most 0.01 eV, or 2% of their mean size. Between gases, such shifts were within about 5% of those of PySCF with all electrons, though each metal had only two or three gases. No larger cell was tried, and no second code has repeated a film. Against hydroxyls' measured O 1s shifts in eight crystalline hydroxides and oxyhydroxides, r²SCAN's were 14% (0.16 eV) off on average, mostly too small, which passes our bar of 25%. LAK's and HSE06's were 12% off. In amorphous InGaZnO₄, ZnGa₂O₄ and ZnAl₂O₄, seven separations of O 1s from a metal's line, less the same in that metal's own oxide, were 92% (0.23 eV) off in r²SCAN, which misses that bar, though the sources themselves scatter by 0.1 to 0.3 eV. The shifts of metal–metal bonds in GaSe and InSe had the right sign and were 33% too small, but are too few for a test. No shift at a vacancy or a hydride was checked. Sites with no such form, which can be most of them, give no value. Two sites that lead to one form count once, and a quantity is over those that have it in all its methods. The methods share their atoms, so they can agree on a difference that is only the sample's scatter."], "members": [{"member": "In:Ga:Zn = 2:1:0, cooled at 10 K/ps", "note": "Over 8 values, with a standard error of about 0.01. In 2, the form leaves a lasting rearrangement of the film.", "r²SCAN": 0.15}, {"member": "In:Ga:Zn = 2:1:1, cooled at 10 K/ps", "note": "Over 8 values, with a standard error of about 0.02. In 1, the form leaves a lasting rearrangement of the film.", "r²SCAN": 0.17}, {"member": "In:Ga:Zn = 4:2:3, cooled at 10 K/ps", "note": "Over 6 values, with a standard error of about 0.03.", "r²SCAN": 0.21}, {"member": "In:Ga:Zn = 2:1:2, cooled at 10 K/ps", "note": "Over 7 values, with a standard error of about 0.03. In 2, the form relaxes to another structure in HSE06. In 1, the form leaves a lasting rearrangement of the film.", "r²SCAN": 0.12}, {"member": "In:Ga:Zn = 2:1:3, cooled at 10 K/ps", "note": "Over 7 values, with a standard error of about 0.02. In 1, the form leaves a lasting rearrangement of the film.", "r²SCAN": 0.2}]}, {"quantity": "the mean over a film of the change from the perfect film in the mean initial-state shift of the O within 4 Å of the defect at charge 0, in eV", "methods_and_checks": ["Plane-wave PAW DFT in VASP 6.6.1, with the potentials In_d, Ga_d_GW, Zn, O and H, at 450 eV, in a periodic amorphous cell of about 72 metal atoms, made self-consistent at the one k-point (¼, ¼, ¼). Each run begins with a rough one in PBEsol, which in a charged cell gives a BRMIX warning, as it starts from neutral atoms. Every run is a single point at a structure that r²SCAN relaxed in our DFT code, in a cell that a learned potential had quenched. A defect's structure is a minimum from a search about one site. It needn't be the lowest there, nor its charge the stable one. The cell has one defect for about 100 O, and a uniform background cancels any charge. Its O are matched to the perfect film's by the least movement, which also names any vacant site, and a distance from the defect is from the nearest of that site and its H. r²SCAN and LAK are meta-GGAs, and HSE06 is a screened hybrid. A shift is a core electron's binding energy, as XPS sees it, less its element's mean in the perfect cell. An initial-state shift has no hole, and is that of the depth of r²SCAN's 1s level, for the metals too. A shift with the hole comes from the cost in total energy of taking an electron from one atom's O 1s, In 3d, Ga 2p or Zn 2p shell and out of the cell, while the valence electrons relax, without spin, and the atoms and the other core electrons are held. That cost less the 1s level's depth is set against its mean over eight O, or two atoms of that metal, drawn at random from the perfect cell, and the difference is added to the initial-state shift. A defect's cell is aligned with the perfect one on the levels of the half of the atoms that lie furthest from the defect. The atoms described are any hydroxyl's O, the nearest metal to any H on metal and, where electrons are trapped, the nearby metal or pair of metals whose spheres gain most s electrons in r²SCAN. Beside an H, those must also match the metals that hold the electrons in our DFT code. If that leaves no O or no metal, the most changed one is added, which is that within 4 Å whose 1s level the defect moves most, up or down. In, Ga and Zn count as bonded to O within 2.65, 2.35 and 2.5 Å, and to H within 2.45, 2.2 and 2.25, and H to O within 1.3. An initial-state shift can have the wrong sign beside a defect: in our first 450 or so defects, r²SCAN's hole added 0.4 to 1.0 eV at a hydroxyl, and took 0.3 to 1.0 eV from a metal with trapped electrons, 0.2 ± 0.1 from a hydride's metal and 0.1 ± 0.2 from an O beside a vacancy. Beside a charged defect that was alone, with no free carriers, the shifts would be roughly 0.2 eV higher for each positive charge and lower for each negative one, which can be 100% of them, and that isn't added. The few drawn atoms leave the zero of the shifts with a hole unsure by about 0.04 eV, or 8% of a shift of 0.5 eV. In five defects' cells, a cutoff of 600 eV or four k-points moved r²SCAN's shifts by at most 0.01 eV, or 2% of their mean size. Between gases, such shifts were within about 5% of those of PySCF with all electrons, though each metal had only two or three gases. No larger cell was tried, and no second code has repeated a film. Against hydroxyls' measured O 1s shifts in eight crystalline hydroxides and oxyhydroxides, r²SCAN's were 14% (0.16 eV) off on average, mostly too small, which passes our bar of 25%. LAK's and HSE06's were 12% off. In amorphous InGaZnO₄, ZnGa₂O₄ and ZnAl₂O₄, seven separations of O 1s from a metal's line, less the same in that metal's own oxide, were 92% (0.23 eV) off in r²SCAN, which misses that bar, though the sources themselves scatter by 0.1 to 0.3 eV. The shifts of metal–metal bonds in GaSe and InSe had the right sign and were 33% too small, but are too few for a test. No shift at a vacancy or a hydride was checked. Sites with no such form, which can be most of them, give no value. Two sites that lead to one form count once, and a quantity is over those that have it in all its methods. The methods share their atoms, so they can agree on a difference that is only the sample's scatter."], "members": [{"member": "In:Ga:Zn = 2:1:0, cooled at 10 K/ps", "note": "Over 8 values, with a standard error of about 0.03. In 2, the form leaves a lasting rearrangement of the film. In 1, the form relaxes to another structure in HSE06.", "r²SCAN": 0.0}, {"member": "In:Ga:Zn = 2:1:1, cooled at 10 K/ps", "note": "Over 8 values, with a standard error of about 0.04. In 2, the form leaves a lasting rearrangement of the film.", "r²SCAN": 0.02}, {"member": "In:Ga:Zn = 4:2:3, cooled at 10 K/ps", "note": "Over 6 values, with a standard error of about 0.04.", "r²SCAN": 0.0}, {"member": "In:Ga:Zn = 2:1:2, cooled at 10 K/ps", "note": "Over 7 values, with a standard error of about 0.03. In 3, the form leaves a lasting rearrangement of the film.", "r²SCAN": 0.02}, {"member": "In:Ga:Zn = 2:1:3, cooled at 10 K/ps", "note": "Over 7 values, with a standard error of about 0.03.", "r²SCAN": 0.02}]}, {"quantity": "the mean over a film of the change from the perfect film in the number of the cell's O other than a hydroxyl's with an initial-state shift of over +0.8 eV at charge +2", "methods_and_checks": ["Plane-wave PAW DFT in VASP 6.6.1, with the potentials In_d, Ga_d_GW, Zn, O and H, at 450 eV, in a periodic amorphous cell of about 72 metal atoms, made self-consistent at the one k-point (¼, ¼, ¼). Each run begins with a rough one in PBEsol, which in a charged cell gives a BRMIX warning, as it starts from neutral atoms. Every run is a single point at a structure that r²SCAN relaxed in our DFT code, in a cell that a learned potential had quenched. A defect's structure is a minimum from a search about one site. It needn't be the lowest there, nor its charge the stable one. The cell has one defect for about 100 O, and a uniform background cancels any charge. Its O are matched to the perfect film's by the least movement, which also names any vacant site, and a distance from the defect is from the nearest of that site and its H. r²SCAN and LAK are meta-GGAs, and HSE06 is a screened hybrid. A shift is a core electron's binding energy, as XPS sees it, less its element's mean in the perfect cell. An initial-state shift has no hole, and is that of the depth of r²SCAN's 1s level, for the metals too. A shift with the hole comes from the cost in total energy of taking an electron from one atom's O 1s, In 3d, Ga 2p or Zn 2p shell and out of the cell, while the valence electrons relax, without spin, and the atoms and the other core electrons are held. That cost less the 1s level's depth is set against its mean over eight O, or two atoms of that metal, drawn at random from the perfect cell, and the difference is added to the initial-state shift. A defect's cell is aligned with the perfect one on the levels of the half of the atoms that lie furthest from the defect. The atoms described are any hydroxyl's O, the nearest metal to any H on metal and, where electrons are trapped, the nearby metal or pair of metals whose spheres gain most s electrons in r²SCAN. Beside an H, those must also match the metals that hold the electrons in our DFT code. If that leaves no O or no metal, the most changed one is added, which is that within 4 Å whose 1s level the defect moves most, up or down. In, Ga and Zn count as bonded to O within 2.65, 2.35 and 2.5 Å, and to H within 2.45, 2.2 and 2.25, and H to O within 1.3. An initial-state shift can have the wrong sign beside a defect: in our first 450 or so defects, r²SCAN's hole added 0.4 to 1.0 eV at a hydroxyl, and took 0.3 to 1.0 eV from a metal with trapped electrons, 0.2 ± 0.1 from a hydride's metal and 0.1 ± 0.2 from an O beside a vacancy. Beside a charged defect that was alone, with no free carriers, the shifts would be roughly 0.2 eV higher for each positive charge and lower for each negative one, which can be 100% of them, and that isn't added. The few drawn atoms leave the zero of the shifts with a hole unsure by about 0.04 eV, or 8% of a shift of 0.5 eV. In five defects' cells, a cutoff of 600 eV or four k-points moved r²SCAN's shifts by at most 0.01 eV, or 2% of their mean size. Between gases, such shifts were within about 5% of those of PySCF with all electrons, though each metal had only two or three gases. No larger cell was tried, and no second code has repeated a film. Against hydroxyls' measured O 1s shifts in eight crystalline hydroxides and oxyhydroxides, r²SCAN's were 14% (0.16 eV) off on average, mostly too small, which passes our bar of 25%. LAK's and HSE06's were 12% off. In amorphous InGaZnO₄, ZnGa₂O₄ and ZnAl₂O₄, seven separations of O 1s from a metal's line, less the same in that metal's own oxide, were 92% (0.23 eV) off in r²SCAN, which misses that bar, though the sources themselves scatter by 0.1 to 0.3 eV. The shifts of metal–metal bonds in GaSe and InSe had the right sign and were 33% too small, but are too few for a test. No shift at a vacancy or a hydride was checked. Sites with no such form, which can be most of them, give no value. Two sites that lead to one form count once, and a quantity is over those that have it in all its methods. The methods share their atoms, so they can agree on a difference that is only the sample's scatter."], "members": [{"member": "In:Ga:Zn = 2:1:0, cooled at 10 K/ps", "note": "Over 8 values, with a standard error of about 0.60. In 2, the form leaves a lasting rearrangement of the film.", "r²SCAN": 1.0}, {"member": "In:Ga:Zn = 2:1:1, cooled at 10 K/ps", "note": "Over 8 values, with a standard error of about 0.46. In 1, the form leaves a lasting rearrangement of the film.", "r²SCAN": 0.5}, {"member": "In:Ga:Zn = 4:2:3, cooled at 10 K/ps", "note": "Over 6 values, with a standard error of about 0.56.", "r²SCAN": 0.33}, {"member": "In:Ga:Zn = 2:1:2, cooled at 10 K/ps", "note": "Over 7 values, with a standard error of about 0.61. In 2, the form relaxes to another structure in HSE06. In 1, the form leaves a lasting rearrangement of the film.", "r²SCAN": 0.43}, {"member": "In:Ga:Zn = 2:1:3, cooled at 10 K/ps", "note": "Over 7 values, with a standard error of about 0.42. In 1, the form leaves a lasting rearrangement of the film.", "r²SCAN": 1.29}]}, {"quantity": "the mean over a film of the change from the perfect film in the number of the cell's O with an initial-state shift of over +0.8 eV at charge 0", "methods_and_checks": ["Plane-wave PAW DFT in VASP 6.6.1, with the potentials In_d, Ga_d_GW, Zn, O and H, at 450 eV, in a periodic amorphous cell of about 72 metal atoms, made self-consistent at the one k-point (¼, ¼, ¼). Each run begins with a rough one in PBEsol, which in a charged cell gives a BRMIX warning, as it starts from neutral atoms. Every run is a single point at a structure that r²SCAN relaxed in our DFT code, in a cell that a learned potential had quenched. A defect's structure is a minimum from a search about one site. It needn't be the lowest there, nor its charge the stable one. The cell has one defect for about 100 O, and a uniform background cancels any charge. Its O are matched to the perfect film's by the least movement, which also names any vacant site, and a distance from the defect is from the nearest of that site and its H. r²SCAN and LAK are meta-GGAs, and HSE06 is a screened hybrid. A shift is a core electron's binding energy, as XPS sees it, less its element's mean in the perfect cell. An initial-state shift has no hole, and is that of the depth of r²SCAN's 1s level, for the metals too. A shift with the hole comes from the cost in total energy of taking an electron from one atom's O 1s, In 3d, Ga 2p or Zn 2p shell and out of the cell, while the valence electrons relax, without spin, and the atoms and the other core electrons are held. That cost less the 1s level's depth is set against its mean over eight O, or two atoms of that metal, drawn at random from the perfect cell, and the difference is added to the initial-state shift. A defect's cell is aligned with the perfect one on the levels of the half of the atoms that lie furthest from the defect. The atoms described are any hydroxyl's O, the nearest metal to any H on metal and, where electrons are trapped, the nearby metal or pair of metals whose spheres gain most s electrons in r²SCAN. Beside an H, those must also match the metals that hold the electrons in our DFT code. If that leaves no O or no metal, the most changed one is added, which is that within 4 Å whose 1s level the defect moves most, up or down. In, Ga and Zn count as bonded to O within 2.65, 2.35 and 2.5 Å, and to H within 2.45, 2.2 and 2.25, and H to O within 1.3. An initial-state shift can have the wrong sign beside a defect: in our first 450 or so defects, r²SCAN's hole added 0.4 to 1.0 eV at a hydroxyl, and took 0.3 to 1.0 eV from a metal with trapped electrons, 0.2 ± 0.1 from a hydride's metal and 0.1 ± 0.2 from an O beside a vacancy. Beside a charged defect that was alone, with no free carriers, the shifts would be roughly 0.2 eV higher for each positive charge and lower for each negative one, which can be 100% of them, and that isn't added. The few drawn atoms leave the zero of the shifts with a hole unsure by about 0.04 eV, or 8% of a shift of 0.5 eV. In five defects' cells, a cutoff of 600 eV or four k-points moved r²SCAN's shifts by at most 0.01 eV, or 2% of their mean size. Between gases, such shifts were within about 5% of those of PySCF with all electrons, though each metal had only two or three gases. No larger cell was tried, and no second code has repeated a film. Against hydroxyls' measured O 1s shifts in eight crystalline hydroxides and oxyhydroxides, r²SCAN's were 14% (0.16 eV) off on average, mostly too small, which passes our bar of 25%. LAK's and HSE06's were 12% off. In amorphous InGaZnO₄, ZnGa₂O₄ and ZnAl₂O₄, seven separations of O 1s from a metal's line, less the same in that metal's own oxide, were 92% (0.23 eV) off in r²SCAN, which misses that bar, though the sources themselves scatter by 0.1 to 0.3 eV. The shifts of metal–metal bonds in GaSe and InSe had the right sign and were 33% too small, but are too few for a test. No shift at a vacancy or a hydride was checked. Sites with no such form, which can be most of them, give no value. Two sites that lead to one form count once, and a quantity is over those that have it in all its methods. The methods share their atoms, so they can agree on a difference that is only the sample's scatter."], "members": [{"member": "In:Ga:Zn = 2:1:0, cooled at 10 K/ps", "note": "Over 8 values, with a standard error of about 0.25. In 2, the form leaves a lasting rearrangement of the film. In 1, the form relaxes to another structure in HSE06.", "r²SCAN": 0.25}, {"member": "In:Ga:Zn = 2:1:1, cooled at 10 K/ps", "note": "Over 8 values, with a standard error of about 0.40. In 2, the form leaves a lasting rearrangement of the film.", "r²SCAN": -0.12}, {"member": "In:Ga:Zn = 4:2:3, cooled at 10 K/ps", "note": "Over 6 values, with a standard error of about 0.49.", "r²SCAN": -0.67}, {"member": "In:Ga:Zn = 2:1:2, cooled at 10 K/ps", "note": "Over 7 values, with a standard error of about 0.51. In 3, the form leaves a lasting rearrangement of the film.", "r²SCAN": -0.14}, {"member": "In:Ga:Zn = 2:1:3, cooled at 10 K/ps", "note": "Over 7 values, with a standard error of about 0.30.", "r²SCAN": 0.43}]}, {"quantity": "the mean over a film of the Zn 2p shift of the nearest metal to an H on metal at charge 0, with the hole, in eV", "methods_and_checks": ["Plane-wave PAW DFT in VASP 6.6.1, with the potentials In_d, Ga_d_GW, Zn, O and H, at 450 eV, in a periodic amorphous cell of about 72 metal atoms, made self-consistent at the one k-point (¼, ¼, ¼). Each run begins with a rough one in PBEsol, which in a charged cell gives a BRMIX warning, as it starts from neutral atoms. Every run is a single point at a structure that r²SCAN relaxed in our DFT code, in a cell that a learned potential had quenched. A defect's structure is a minimum from a search about one site. It needn't be the lowest there, nor its charge the stable one. The cell has one defect for about 100 O, and a uniform background cancels any charge. Its O are matched to the perfect film's by the least movement, which also names any vacant site, and a distance from the defect is from the nearest of that site and its H. r²SCAN and LAK are meta-GGAs, and HSE06 is a screened hybrid. A shift is a core electron's binding energy, as XPS sees it, less its element's mean in the perfect cell. An initial-state shift has no hole, and is that of the depth of r²SCAN's 1s level, for the metals too. A shift with the hole comes from the cost in total energy of taking an electron from one atom's O 1s, In 3d, Ga 2p or Zn 2p shell and out of the cell, while the valence electrons relax, without spin, and the atoms and the other core electrons are held. That cost less the 1s level's depth is set against its mean over eight O, or two atoms of that metal, drawn at random from the perfect cell, and the difference is added to the initial-state shift. A defect's cell is aligned with the perfect one on the levels of the half of the atoms that lie furthest from the defect. The atoms described are any hydroxyl's O, the nearest metal to any H on metal and, where electrons are trapped, the nearby metal or pair of metals whose spheres gain most s electrons in r²SCAN. Beside an H, those must also match the metals that hold the electrons in our DFT code. If that leaves no O or no metal, the most changed one is added, which is that within 4 Å whose 1s level the defect moves most, up or down. In, Ga and Zn count as bonded to O within 2.65, 2.35 and 2.5 Å, and to H within 2.45, 2.2 and 2.25, and H to O within 1.3. An initial-state shift can have the wrong sign beside a defect: in our first 450 or so defects, r²SCAN's hole added 0.4 to 1.0 eV at a hydroxyl, and took 0.3 to 1.0 eV from a metal with trapped electrons, 0.2 ± 0.1 from a hydride's metal and 0.1 ± 0.2 from an O beside a vacancy. Beside a charged defect that was alone, with no free carriers, the shifts would be roughly 0.2 eV higher for each positive charge and lower for each negative one, which can be 100% of them, and that isn't added. The few drawn atoms leave the zero of the shifts with a hole unsure by about 0.04 eV, or 8% of a shift of 0.5 eV. In five defects' cells, a cutoff of 600 eV or four k-points moved r²SCAN's shifts by at most 0.01 eV, or 2% of their mean size. Between gases, such shifts were within about 5% of those of PySCF with all electrons, though each metal had only two or three gases. No larger cell was tried, and no second code has repeated a film. Against hydroxyls' measured O 1s shifts in eight crystalline hydroxides and oxyhydroxides, r²SCAN's were 14% (0.16 eV) off on average, mostly too small, which passes our bar of 25%. LAK's and HSE06's were 12% off. In amorphous InGaZnO₄, ZnGa₂O₄ and ZnAl₂O₄, seven separations of O 1s from a metal's line, less the same in that metal's own oxide, were 92% (0.23 eV) off in r²SCAN, which misses that bar, though the sources themselves scatter by 0.1 to 0.3 eV. The shifts of metal–metal bonds in GaSe and InSe had the right sign and were 33% too small, but are too few for a test. No shift at a vacancy or a hydride was checked. Sites with no such form, which can be most of them, give no value. Two sites that lead to one form count once, and a quantity is over those that have it in all its methods. The methods share their atoms, so they can agree on a difference that is only the sample's scatter."], "members": [{"member": "In:Ga:Zn = 2:1:1, cooled at 10 K/ps", "note": "Over 4 values, with a standard error of about 0.08.", "r²SCAN": 0.36, "LAK": 0.36, "HSE06": 0.37}, {"member": "In:Ga:Zn = 2:1:2, cooled at 10 K/ps", "note": "Over 4 values, with a standard error of about 0.20. In 3, the form leaves a lasting rearrangement of the film.", "r²SCAN": 0.39, "LAK": 0.36, "HSE06": 0.38}, {"member": "In:Ga:Zn = 2:1:3, cooled at 10 K/ps", "note": "Over 6 values, with a standard error of about 0.20.", "r²SCAN": 0.27, "LAK": 0.25, "HSE06": 0.26}], "agreement": {"margin": 0.29, "all methods": {"on_each_member's_sign": {"agree": 2, "disagree": 0, "too_close_to_tell": 1}, "on_each_pair's_order": {"agree": 0, "disagree": 0, "too_close_to_tell": 3}}, "LAK against r²SCAN": {"on_each_member's_sign": {"agree": 2, "disagree": 0, "too_close_to_tell": 1}, "on_each_pair's_order": {"agree": 0, "disagree": 0, "too_close_to_tell": 3}, "mean_difference": -0.0167, "mean_absolute_difference_as_percent_of_the_mean_size": 4.9, "mean_absolute_difference_in_changes_between_members_as_percent_of_their_mean_size": null}, "HSE06 against r²SCAN": {"on_each_member's_sign": {"agree": 2, "disagree": 0, "too_close_to_tell": 1}, "on_each_pair's_order": {"agree": 0, "disagree": 0, "too_close_to_tell": 3}, "mean_difference": -0.00333, "mean_absolute_difference_as_percent_of_the_mean_size": 2.9, "mean_absolute_difference_in_changes_between_members_as_percent_of_their_mean_size": null}}}, {"quantity": "the mean over a film of the In 3d shift of the nearest metal to an H on metal at charge +2, with the hole, in eV", "methods_and_checks": ["Plane-wave PAW DFT in VASP 6.6.1, with the potentials In_d, Ga_d_GW, Zn, O and H, at 450 eV, in a periodic amorphous cell of about 72 metal atoms, made self-consistent at the one k-point (¼, ¼, ¼). Each run begins with a rough one in PBEsol, which in a charged cell gives a BRMIX warning, as it starts from neutral atoms. Every run is a single point at a structure that r²SCAN relaxed in our DFT code, in a cell that a learned potential had quenched. A defect's structure is a minimum from a search about one site. It needn't be the lowest there, nor its charge the stable one. The cell has one defect for about 100 O, and a uniform background cancels any charge. Its O are matched to the perfect film's by the least movement, which also names any vacant site, and a distance from the defect is from the nearest of that site and its H. r²SCAN and LAK are meta-GGAs, and HSE06 is a screened hybrid. A shift is a core electron's binding energy, as XPS sees it, less its element's mean in the perfect cell. An initial-state shift has no hole, and is that of the depth of r²SCAN's 1s level, for the metals too. A shift with the hole comes from the cost in total energy of taking an electron from one atom's O 1s, In 3d, Ga 2p or Zn 2p shell and out of the cell, while the valence electrons relax, without spin, and the atoms and the other core electrons are held. That cost less the 1s level's depth is set against its mean over eight O, or two atoms of that metal, drawn at random from the perfect cell, and the difference is added to the initial-state shift. A defect's cell is aligned with the perfect one on the levels of the half of the atoms that lie furthest from the defect. The atoms described are any hydroxyl's O, the nearest metal to any H on metal and, where electrons are trapped, the nearby metal or pair of metals whose spheres gain most s electrons in r²SCAN. Beside an H, those must also match the metals that hold the electrons in our DFT code. If that leaves no O or no metal, the most changed one is added, which is that within 4 Å whose 1s level the defect moves most, up or down. In, Ga and Zn count as bonded to O within 2.65, 2.35 and 2.5 Å, and to H within 2.45, 2.2 and 2.25, and H to O within 1.3. An initial-state shift can have the wrong sign beside a defect: in our first 450 or so defects, r²SCAN's hole added 0.4 to 1.0 eV at a hydroxyl, and took 0.3 to 1.0 eV from a metal with trapped electrons, 0.2 ± 0.1 from a hydride's metal and 0.1 ± 0.2 from an O beside a vacancy. Beside a charged defect that was alone, with no free carriers, the shifts would be roughly 0.2 eV higher for each positive charge and lower for each negative one, which can be 100% of them, and that isn't added. The few drawn atoms leave the zero of the shifts with a hole unsure by about 0.04 eV, or 8% of a shift of 0.5 eV. In five defects' cells, a cutoff of 600 eV or four k-points moved r²SCAN's shifts by at most 0.01 eV, or 2% of their mean size. Between gases, such shifts were within about 5% of those of PySCF with all electrons, though each metal had only two or three gases. No larger cell was tried, and no second code has repeated a film. Against hydroxyls' measured O 1s shifts in eight crystalline hydroxides and oxyhydroxides, r²SCAN's were 14% (0.16 eV) off on average, mostly too small, which passes our bar of 25%. LAK's and HSE06's were 12% off. In amorphous InGaZnO₄, ZnGa₂O₄ and ZnAl₂O₄, seven separations of O 1s from a metal's line, less the same in that metal's own oxide, were 92% (0.23 eV) off in r²SCAN, which misses that bar, though the sources themselves scatter by 0.1 to 0.3 eV. The shifts of metal–metal bonds in GaSe and InSe had the right sign and were 33% too small, but are too few for a test. No shift at a vacancy or a hydride was checked. Sites with no such form, which can be most of them, give no value. Two sites that lead to one form count once, and a quantity is over those that have it in all its methods. The methods share their atoms, so they can agree on a difference that is only the sample's scatter."], "members": [{"member": "In:Ga:Zn = 4:2:3, cooled at 10 K/ps", "note": "Over 4 values, with a standard error of about 0.12.", "r²SCAN": 0.14, "LAK": 0.14, "HSE06": 0.15}, {"member": "In:Ga:Zn = 2:1:3, cooled at 10 K/ps", "note": "Over 4 values, with a standard error of about 0.07. In 1, the form leaves a lasting rearrangement of the film.", "r²SCAN": 0.25, "LAK": 0.26, "HSE06": 0.27}], "agreement": {"margin": 0.17, "all methods": {"on_each_member's_sign": {"agree": 1, "disagree": 0, "too_close_to_tell": 1}, "on_each_pair's_order": {"agree": 0, "disagree": 0, "too_close_to_tell": 1}}, "LAK against r²SCAN": {"on_each_member's_sign": {"agree": 1, "disagree": 0, "too_close_to_tell": 1}, "on_each_pair's_order": {"agree": 0, "disagree": 0, "too_close_to_tell": 1}, "mean_difference": 0.005, "mean_absolute_difference_as_percent_of_the_mean_size": 2.6, "mean_absolute_difference_in_changes_between_members_as_percent_of_their_mean_size": null}, "HSE06 against r²SCAN": {"on_each_member's_sign": {"agree": 1, "disagree": 0, "too_close_to_tell": 1}, "on_each_pair's_order": {"agree": 0, "disagree": 0, "too_close_to_tell": 1}, "mean_difference": 0.015, "mean_absolute_difference_as_percent_of_the_mean_size": 7.7, "mean_absolute_difference_in_changes_between_members_as_percent_of_their_mean_size": null}}}]}